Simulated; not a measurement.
{"material": "amorphous As₅Te₅₈Se₃₇", "nominal_atomic_percent": {"As": 5.0, "Se": 37.0, "Te": 58.0}, "how_its_cells_were_made": "A learned potential (a NEP) cooled 6 melts of about 100 atoms (starting temperature 1200 K) at 0.7 K/ps, under 0.3 GPa, and another, PET-MAD, annealed them. VASP, in r²SCAN+rVV10 without spin, then relaxed each glass's atoms and volume at 0 K. The melts were cooled under a load, which was chosen to bring six trial glasses near their measured densities. So fast a quench leaves more disorder than a real glass has, and the composition may really crystallise or unmix.", "cell": "Number 6 of 6. One cell's values scatter about the glass's.", "atoms_in_the_cell": {"As": 6, "Se": 37, "Te": 58}, "structure": {"method": "A learned potential's quench, last relaxed in r²SCAN+rVV10 by our DFT code.", "cubic_cell_side_angstrom": 14.978, "positions_angstrom": {"As": [[9.23, 0.36, 4.38], [8.08, 8.57, 11.67], [3.88, 12.99, 10.85], [8.51, 10.01, 8.62], [6.58, 14.17, 8.56], [0.05, 13.64, 11.23]], "Se": [[1.69, 2.29, 13.91], [7.26, 3.18, 8.52], [6.83, 11.16, 9.96], [13.88, 5.14, 9.99], [9.35, 3.88, 7.74], [12.8, 11.56, 5.28], [13.75, 8.51, 1.76], [6.21, 4.66, 1.62], [14.36, 7.08, 11.19], [1.64, 10.81, 11.86], [10.49, 0.1, 7.99], [5.06, 12.54, 13.3], [1.8, 1.85, 4.45], [9.76, 2.07, 11.24], [11.99, 12.66, 10.83], [6.6, 1.26, 7.3], [7.49, 9.93, 6.48], [14.14, 4.29, 6.16], [4.38, 1.13, 1.52], [2.87, 2.69, 2.45], [1.25, 14.11, 1.83], [1.78, 8.68, 8.49], [1.37, 5.6, 14.84], [2.31, 14.76, 11.35], [3.16, 4.06, 14.53], [4.35, 11.37, 7.24], [11.65, 6.48, 5.0], [8.36, 6.57, 12.89], [12.99, 3.38, 13.13], [6.93, 2.29, 13.49], [5.66, 8.78, 12.11], [7.98, 7.76, 9.36], [14.03, 0.83, 10.69], [5.73, 14.65, 10.74], [9.47, 1.85, 2.53], [8.33, 13.44, 3.14], [11.47, 14.59, 4.83]], "Te": [[0.07, 12.58, 8.24], [4.65, 9.86, 9.37], [11.1, 7.13, 13.73], [10.99, 13.6, 0.49], [6.26, 3.57, 3.99], [13.6, 11.08, 1.79], [8.83, 7.89, 1.92], [1.88, 4.44, 10.03], [14.87, 11.26, 14.18], [10.44, 10.86, 0.6], [3.31, 2.47, 6.47], [0.15, 9.99, 9.94], [6.25, 10.44, 1.87], [3.87, 5.88, 4.28], [2.28, 13.4, 4.08], [13.58, 2.12, 2.17], [7.8, 5.73, 5.01], [4.81, 14.73, 4.77], [11.05, 2.42, 9.14], [10.79, 4.4, 12.37], [8.12, 3.95, 0.1], [0.64, 1.55, 8.8], [2.92, 8.96, 14.66], [12.61, 5.86, 7.46], [3.06, 13.39, 8.18], [3.35, 11.7, 14.9], [9.34, 14.06, 13.33], [2.8, 10.81, 3.37], [6.7, 12.77, 5.01], [14.08, 9.33, 5.26], [5.7, 7.74, 5.49], [14.5, 0.28, 6.66], [2.87, 5.13, 6.94], [10.12, 9.68, 3.55], [3.32, 0.35, 14.15], [11.71, 2.29, 0.2], [7.76, 11.08, 14.62], [1.81, 10.0, 6.02], [4.24, 3.07, 10.66], [2.09, 6.77, 11.66], [6.37, 4.81, 11.17], [12.64, 8.98, 8.05], [9.7, 8.11, 5.87], [12.35, 10.53, 12.12], [4.92, 6.42, 12.87], [7.18, 0.08, 14.73], [14.52, 13.96, 13.95], [5.09, 8.04, 1.26], [0.53, 5.2, 2.3], [12.5, 2.28, 5.73], [10.38, 4.03, 3.96], [12.21, 11.93, 7.89], [13.76, 14.47, 2.94], [1.51, 7.39, 3.65], [13.93, 7.77, 14.27], [11.26, 8.54, 10.52], [9.01, 13.91, 9.62], [10.69, 5.87, 1.41]]}}, "density": {"method": "The volume that VASP's r²SCAN+rVV10 gave after the learned potential's quench.", "known_error": "It was about 4% under the measured density in 32 chalcogenide glasses and films.", "g_per_cm3": 5.32}, "thermal_conductivity": {"method": "Calculated by the harmonic theory of Allen and Feldman, in r²SCAN+rVV10 without spin, by our plane-wave PAW DFT code. That relaxed the cell's atoms again at its volume, to 0.003 eV/Å, and found its force constants by perturbation theory, at 300 eV and Γ. They were interpolated to 4×4×4 wavevectors. The long-ranged forces of the Born charges are left out in this cell, where the filled and empty levels at that k-point, which may be a defect's, lie within 0.5 eV, and the levels there are smeared by 0.05 eV. A mode's diffusivity sums its couplings to the others by the heat flux, and we gave that sum's delta function a Gaussian's standard deviation of 0.28 meV, which is four spacings of the lower half of the modes. The modes have Bose–Einstein statistics, and the structure is frozen at every temperature. Anharmonicity, the long free paths of sound waves, any electrons' heat and a film's interfaces are left out.", "known_error": "It usually reads low, and it failed its check on changes. For about 35 chalcogenide glasses and films at room temperature, it gave a median of about 0.75 of the measured value, and 0.6 to 1.15 for eight in ten. Most bulk selenides read about 0.7, as did Ge₂Sb₂Te₅, the best-measured film, while one laboratory's films and two Te-rich glasses mostly read high. It followed the changes among bulk Ge–Ga–Se glasses, but among like tellurides it did worse than assuming none. Other temperatures are unchecked, and many such glasses soften or crystallise below 600 K.", "at_300_k_w_per_m_k": 0.146, "along_x_y_and_z_at_300_k_w_per_m_k": [0.148, 0.144, 0.146], "by_temperature_w_per_m_k": {"100 K": 0.138, "150 K": 0.143, "200 K": 0.144, "250 K": 0.145, "300 K": 0.146, "400 K": 0.146, "500 K": 0.147, "600 K": 0.147}}, "run_times": ["r²SCAN+rVV10 relaxation, perturbation theory and Allen–Feldman sums in our DFT code (101 atoms): 3,224 s on 16 vCPUs (AMD EPYC)."]}